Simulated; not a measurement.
{"formula": "SrCuF6", "space_group": "R-3m", "property": "magnetocrystalline anisotropy and orbital moments", "method": {"name": "r²SCAN with spin–orbit coupling, by second variation with a local stand-in for r²SCAN's exchange–correlation kernel in the spins' response", "program": "dft", "known_error": "On 20 ferromagnetic metals in our tests, given their measured structures and orders, it had the measured easy direction for 15 and the anisotropy constant within a factor of two for 10, but another order can reverse its sign."}, "notes": ["These values belong to the calculated collinear order, which may well not be the real one, and another order would have others.", "The finest k-mesh has 3,456 points, with 65 empty bands and a smearing of 0.1 eV.", "The remaining notes are on the crystal's structure and ground state.", "Without a U, r²SCAN can turn an insulating oxide or halide with moments into a metal.", "r²SCAN can give a metal moments that are too large, or that the real one lacks, and can choose the wrong order."], "caution": "The crystal's structure or ground state is in some doubt; see the notes after the results.", "structure": {"cell": {"a": 7.161, "c": 6.619}, "sites": [["Sr", "3a", 0, 0, 0], ["Cu", "3b", 0, 0, 0.5], ["F", "18h", 0.1162, 0.8838, 0.6681]], "relaxed_in": "r²SCAN", "starting_structure": "a calculated one from the Alexandria database"}, "values": {"anisotropy_constant_MJ_per_m3": null}, "ground_state": {"method": "r²SCAN", "program": "dft", "energy_above_hull_meV_per_atom": 0, "magnetic_order": "ferromagnetic", "kind_of_order_is_decided_in_this_method": false}, "notes_on_the_results": {"notes": ["None of the figures below is given as a value, since it is an oxide or a halide that comes out as a metal, which is often false and then spoils the anisotropy.", "Spin–orbit coupling is added to the collinear state by second variation. In r²SCAN the spin moments within atomic spheres are Cu 0.66, F 0.05 μB. The net spin moment gives μ₀M = 0.12 T.", "The easy axis comes out as c. Spins at right angles to it, along a, cost 0.0038 meV per magnetic atom more, so K = 0.0063 MJ/m³, to within about 0.0004 from the k-points and their smearing.", "Orbital moments within atomic spheres, in second variation, with the spins along c and then along a, and positive where parallel to the atom's spin: Cu 0.032 and 0.035 μB.", "The remaining notes are on the crystal's structure and ground state.", "The magnetic order is undecided, since the lowest states are too close to rank with confidence.", "The Cu ions lie on a symmetry axis and, by a rough count from the net moment, may have their d level partly filled. Uniform strains that split it led to no clearly lower state, but no run started from a Jahn–Teller distortion that alternates from ion to ion. So r²SCAN could have missed a gap that needs such a distortion, or an order of the orbitals or charges."]}, "run_times": {"this_property": ["r²SCAN single point with force-theorem magnetic anisotropy (8 atoms, 432 k-points, spin-polarised): 42 s on 4 vCPUs (AMD EPYC).", "r²SCAN single point with force-theorem magnetic anisotropy (8 atoms, 432 k-points, 3,456-point k-mesh for the non-self-consistent bands, spin-polarised): 47 s on 16 vCPUs (AMD EPYC).", "pymatgen, Ewald sums of magnetic dipoles: 2 s on 4 vCPUs (AMD EPYC).", "Together these used 15 vCPU-minutes."]}}